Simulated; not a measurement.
{"formula": "BaPd3In", "space_group": "Imma", "property": "plasma frequency and Fermi velocity", "method": {"name": "r²SCAN", "program": "The DFT code and BoltzTraP2 26.3.1", "known_error": "In our tests on 28 metals, its plasma frequencies missed the measured ones by 13% in the median and were mostly too high, most of all in the magnets Fe and FeSn, at 1.7 and 2.6 times the measured."}, "notes": ["BoltzTraP2 interpolated the bands from 390 irreducible k-points. The sums over the Fermi surface are at 300 K, without spin–orbit coupling. The plasma frequency is Drude's, unscreened. All electrons are taken to have one mean free path λ, which isn't calculated. Correlations that make electrons heavier are left out."], "structure": {"cell": {"a": 5.665, "b": 9.351, "c": 8.981}, "sites": [["Ba", "4e", 0, 0.25, 0.4535], ["Pd", "4e", 0, 0.25, 0.8428], ["Pd", "8g", 0.25, 0.5192, 0.25], ["In", "4a", 0, 0, 0]], "relaxed_in": "r²SCAN", "starting_structure": "a calculated one from the Alexandria database"}, "values": {"plasma_frequency_eV": 3.29, "rms_fermi_velocity_1e5_m_per_s": 5.81, "resistivity_times_mean_free_path_1e-16_ohm_m2": 27.6, "lowest_plasma_frequency_eV": 2.94, "highest_plasma_frequency_eV": 3.55, "resistivity_times_mean_free_path_along_best_axis_1e-16_ohm_m2": 23.4, "resistivity_times_mean_free_path_along_worst_axis_1e-16_ohm_m2": 34.8}, "ground_state": {"method": "r²SCAN", "program": "dft", "energy_above_hull_meV_per_atom": 63, "magnetic_order": "none"}, "notes_on_the_results": {"notes": ["The plasma frequency is 3.55 eV along c, 3.34 along a and 2.94 along b, with a root mean square of 3.29. On their own k-mesh, these sums have 0.29 states per eV and atom at the Fermi level.", "The resistivity times λ is 23.4 × 10⁻¹⁶ Ω m² along c, 26.8 along a and 34.8 along b, with a harmonic mean of 27.6."]}, "run_times": {"this_property": ["r²SCAN single point with band energies (10 atoms, 180 k-points, bands at 59 k-points): 23 s on 4 vCPUs (AMD EPYC).", "r²SCAN single point with band energies, 4 runs (10 atoms, 180 k-points): from 14 s (bands at 163 k-points) to 28 s (bands at 320 k-points) on 16 vCPUs (AMD EPYC), summing to 86 s.", "BoltzTraP2, band interpolation and Boltzmann transport, 3 runs (10 atoms, 4 bands): from 3 s (59 irreducible k-points) to 4 s (390 irreducible k-points) on 4 vCPUs (AMD EPYC), summing to 10 s.", "Together these used 25 vCPU-minutes."]}}